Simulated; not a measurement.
{"formula": "LaTmO3", "space_group": "Pnma", "property": "effective masses", "method": {"name": "r²SCAN without spin–orbit coupling or phonons, as the bare bands' conductivity masses, averaged over each edge's carriers at 300 K", "program": "Our DFT code and BoltzTraP2 26.3.1", "known_error": "We have no test with 4f electrons in the core, and in our tests against HSE06 with spin–orbit coupling, r²SCAN's mean masses were 8% off for the electrons of 12 semiconductors and 13% off for the holes of nine, which were mostly too light."}, "notes": ["A carrier's mass is the harmonic mean over directions.", "The distance to the next band is the least at one k-point, among the states within 0.1 eV of the edge.", "Real 4f levels, which are left out, can lie within the gap, and then take the place of a band edge.", "Coordinates of k are in the reciprocal axes of the conventional cell.", "The remaining notes are on the crystal's structure and ground state.", "Tm is calculated as trivalent, with its 4f electrons held in the core, so their moment and levels are left out. Its PAW file is pslibrary's, regenerated with an added f projector that was set by agreement with VASP.", "Tm's empty 4f level may really lie below the conduction band, and narrow the gap.", "The gap in r²SCAN is usually too narrow, unless a real 4f level lies inside it."], "caution": "Some of these results are doubtful; see the notes after them.", "structure": {"cell": {"a": 6.017, "b": 8.394, "c": 5.828}, "sites": [["La", "4c", 0.0487, 0.25, 0.4854], ["Tm", "4a", 0, 0, 0], ["O", "4c", 0.4485, 0.25, 0.6212], ["O", "8d", 0.196, 0.5645, 0.6944]], "relaxed_in": "r²SCAN", "starting_structure": "a calculated one from the Materials Project"}, "values": {"electron_mass_mₑ": 3.0, "electron_masses_by_direction_mₑ": {"along a": 2.2, "along b": 2.3, "along c": 8.9}, "electron_density_of_states_mass_mₑ": 3.4, "effective_density_of_conduction_states_at_300_K_per_cm3": 1.6e+20, "conduction_bottom_at": "Γ", "distance_to_the_next_conduction_band_eV": 0.11, "hole_mass_mₑ": 2.8, "hole_masses_by_direction_mₑ": {"along c": 2.1, "along a": 2.9, "along b": 3.8}, "hole_density_of_states_mass_mₑ": 6.9, "effective_density_of_valence_states_at_300_K_per_cm3": 4.6e+20, "valence_top_at": "near k = (0.13, 0.04, 0.3)", "distance_to_the_next_valence_band_eV": 0.0}, "ground_state": {"method": "r²SCAN", "program": "our DFT code", "energy_above_hull_meV_per_atom": 0, "magnetic_order_without_4f_moments": "none"}, "notes_on_the_results": {"notes": ["HSE06 puts the conduction bottom near k = (0.13, 0.04, 0.3), so the electrons' masses may differ from these.", "The remaining notes are on the crystal's structure and ground state.", "Learned potentials relaxed some other structures of this formula and put them higher, and DFT didn't calculate them, so one may still be lower."]}, "run_times": {"this_property": ["Our DFT code, r²SCAN single point with band energies, 5 runs (20 atoms, 36 k-points): from 7 s (bands at 45 k-points) to 28 s (bands at 320 k-points) on 16 vCPUs (AMD EPYC), summing to 85 s.", "Our DFT code, r²SCAN single point with band energies, 2 runs (20 atoms, 36 k-points): 14 s (bands at 1 k-point) and 16 s (bands at 27 k-points) on 4 vCPUs (AMD EPYC).", "BoltzTraP2, band interpolation and Boltzmann transport (20 atoms, 16 bands, 552 irreducible k-points): 19 s on 4 vCPUs (Intel Xeon).", "Together these used 26 vCPU-minutes."]}}